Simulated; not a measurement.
{"formula": "Tl2CrZr2S6", "space_group": "C2/m", "property": "effective masses", "method": {"name": "r²SCAN without spin–orbit coupling or phonons, as the bare bands' conductivity masses, averaged over each edge's carriers at 300 K", "program": "The DFT code and BoltzTraP2 26.3.1", "known_error": "We have no test on magnets, whose masses depend strongly on the functional."}, "notes": ["A carrier's mass is the harmonic mean over directions.", "The distance to the next band is the least at one k-point, among the states within 0.1 eV of the edge.", "The moments are held in their order, which a real crystal may have lost at 300 K. Another order, even of nearly the same energy, can halve or double a heavy mass.", "The remaining notes are on the crystal's structure and ground state.", "r²SCAN can choose the wrong magnetic order, or give one to a crystal that really has none."], "caution": "Some of these results are doubtful; see the notes after them.", "structure": {"cell": {"a": 6.383, "b": 11.101, "c": 7.892, "beta": 105.37}, "sites": [["Tl", "4g", 0, 0.1657, 0], ["Cr", "2c", 0, 0, 0.5], ["Zr", "4h", 0, 0.3297, 0.5], ["S", "4i", 0.2624, 0, 0.32], ["S", "8j", 0.234, 0.1659, 0.6916]], "relaxed_in": "r²SCAN", "starting_structure": "a calculated one from the Alexandria database"}, "values": {"electron_mass_mₑ": 1.2, "electron_masses_by_direction_mₑ": {"at 5° from a": 0.69, "along b": 1.3, "at 5° from the normal to the ab plane": 3.8}, "electron_density_of_states_mass_mₑ": 2.2, "effective_density_of_conduction_states_at_300_K_per_cm3": 8.1e+19, "distance_to_the_next_conduction_band_of_its_spin_eV": 0.06, "hole_mass_mₑ": 2.4, "hole_masses_by_direction_mₑ": {"along b": 1.4, "at 6° from [101]": 2.5, "at 6° from [10−1]": 12}, "hole_density_of_states_mass_mₑ": 4.0, "effective_density_of_valence_states_at_300_K_per_cm3": 2e+20, "distance_to_the_next_valence_band_of_its_spin_eV": 1.22}, "ground_state": {"method": "r²SCAN", "program": "dft", "energy_above_hull_meV_per_atom": 26, "magnetic_order": "antiferromagnetic"}, "notes_on_the_results": {"notes": ["The gap of these bands, 0.13 eV, is well under HSE06's, 0.92, but HSE06 can overstate the gaps of such compounds, so either may be the nearer.", "The real crystal may be a metal, without these band edges.", "The magnetic cell is twice as large as the crystal's primitive cell. That folds the bands, so the next band can be the same one, brought from another wavevector.", "The remaining notes are on the crystal's structure and ground state.", "Calculated moments can open a gap as narrow as this crystal's in one that is really a metal, as r²SCAN's do in TaSe₂, though a real gap may also be wider."]}, "run_times": {"this_property": ["r²SCAN single point with band energies, 6 runs (22 atoms, 180 k-points, spin-polarised): from 39 s (bands at 1 k-point) to 3.3 min (bands at 258 k-points) on 16 vCPUs, summing to 9.9 min.", "BoltzTraP2, band interpolation and Boltzmann transport (22 atoms, 12 bands, 509 irreducible k-points): 4 s on 4 vCPUs (Intel Xeon).", "Together these used 2.6 vCPU-hours."]}}